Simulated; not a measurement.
{"formula": "Ga7AlAs8", "space_group": "F-43m", "property": "a dopant's or impurity's charge states, levels and formation energy", "of": {"defect": "P on As's site", "site": ["As", "16e", 0.3751, 0.3751, 0.3751]}, "series": ["Guests on As's site in Ga7AlAs8 (F-43m)", "P on As's site in different crystals"], "results": {"r²SCAN": {"method": {"name": "r²SCAN supercell at one k-point, searched from several starting structures in PBEsol, corrected for its size, and set against HSE06's band edges, with the energies of the states that are stable or nearly so from a larger supercell of 128 atoms at four k-points", "program": "VASP 6.6.1 for the supercells and the alignment of the band edges, and our DFT code for the host's permittivities, gap in HSE06 and competing phases, with our own scripts for the search, the relaxations and the size correction", "known_error": "As it's run here, against 16 measured levels of s and p elements on a site (12 in Si or Ge), this method was 0.09 eV off on average, or 7% of the gap (34% at worst), where guessing mid-gap is 31% off. That passed our mark. It gave no value for 2 more. The tests of the method as it's run here weren't blind: the calculation, and our rules for which values count, were refined after results on those cases had been seen, though nothing was fitted to them. Formation energies were checked only for 8 interstitial 3d metals in Si, and were 0.43 eV (16%) from measured ones on average, and mostly too low.", "formation_energies": "They are VASP's, all lowered by 0.01 eV, which is our DFT code's difference from it on single points at a charge of 0, each with its own elements. That is because VASP's PAW files here are lighter."}, "values": {"host_band_gap_in_HSE06_eV": 1.48, "stable_charges": [0], "transition_levels": [], "formation_energy_with_fermi_level_at_valence_band_top_eV": {"0": 0.12}, "formation_energy_with_fermi_level_in_mid_gap_eV": 0.12, "growth_for_these_energies": {"favours_the_defect": "most", "chemical_potentials_from_elements_at_0_K_eV": {"P": -1.15, "As": -0.9}, "in_equilibrium_with": ["solid AlAs from the Materials Project", "solid AlP from the Materials Project"]}}, "bader_charges": {"method": "Bader's partition of r²SCAN's density in our DFT code, on VASP's structures and spins, in units of e. They are usually much smaller than formal charges.", "by_the_cell's_charge": {"0": {"guest": -1.23, "atom_that_it_replaces": -1.11, "nearest_neighbours": [{"element": "Ga", "count": 3, "mean_charge": 0.81, "in_the_perfect_crystal": 0.77}, {"element": "Al", "count": 1, "mean_charge": 2.12, "in_the_perfect_crystal": 2.1}]}}}, "second_code": {"method": "Our DFT code repeated the stable states in r²SCAN as single points on VASP's structures and spins, with its own PAW files and its own energies of the elements. It then searched each for a lower electronic state, with the spin free and the atoms held. The structures, the band edges, any change in a larger supercell and any hydrogen-like estimate are taken from the first calculation, so those aren't checked.", "formation_energy_from_the_elements_in_mid_gap": {"VASP_eV": -0.12, "dft_eV": -0.13, "difference_as_percent": -9.3}, "search_by_charge": {"0": "It found no state more than 0.05 eV lower."}}}, "HSE06": {"method": {"name": "HSE06 supercell at one k-point, with the atoms relaxed from where r²SCAN left them after a search in PBEsol, and corrected for its size, with r²SCAN's changes of energy in a larger supercell of 128 atoms at four k-points", "program": "Our DFT code, after the semilocal runs in VASP 6.6.1, with our own scripts for the search, the relaxations and the size correction", "known_error": "As it's run here, against 18 measured levels of s and p elements on a site (13 in Si or Ge), this method was 0.08 eV off on average, or 9% of the gap (36% at worst), and mostly too high, where guessing mid-gap is 32% off. That passed our mark. The tests of the method as it's run here weren't blind: the calculation, and our rules for which values count, were refined after results on those cases had been seen, though nothing was fitted to them."}, "values": {"host_band_gap_eV": 1.48, "stable_charges": [0], "transition_levels": []}}, "DD-RSH-CAM": {"method": {"name": "DD-RSH-CAM supercell at one k-point, with the atoms relaxed from where r²SCAN left them after a search in PBEsol, and corrected for its size, with r²SCAN's changes of energy in a larger supercell of 128 atoms at four k-points", "program": "Our DFT code, after the semilocal runs in VASP 6.6.1, with our own scripts for the search, the relaxations and the size correction", "known_error": "As it's run here, against 16 measured levels of s and p elements on a site (13 in Si or Ge), this method was 0.10 eV off on average, or 10% of the gap (42% at worst), and mostly too high, where guessing mid-gap is 31% off. That passed our mark. It gave no value for 2 more. The tests of the method as it's run here weren't blind: the calculation, and our rules for which values count, were refined after results on those cases had been seen, though nothing was fitted to them."}, "values": {"host_band_gap_eV": 1.71, "stable_charges": [0], "transition_levels": []}}}, "agreement": "The functionals r²SCAN, HSE06 and DD-RSH-CAM agree that this defect stays neutral, with no donor or acceptor level. These results aren't independent: the hybrids start from r²SCAN's structures and spins, or from each other's, and try no other charge, and r²SCAN takes HSE06's band edges.", "formation_energy_from_the_elements_in_mid_gap": {"about": "The guest comes from its element at 0 K, and any atom that it replaces returns to its own, so no compound limits their chemical potentials. The Fermi level is in the middle of HSE06's gap, and each method has its own lowest charge there. The elements have r²SCAN's structures and magnetic orders in each method, but for weak moments and moves worth under 0.05 eV, and any change that r²SCAN found in a larger supercell is added in each. Unless it's noted otherwise, the r²SCAN and rev-vdW-DF2 values are VASP's, shifted by our DFT code's difference from it on single points in r²SCAN. The HSE06 value comes from the same code and supercells as its levels, with no dispersion forces. The rev-vdW-DF2 value comes from single points in VASP on r²SCAN's structures and spins, at each charge within 0.5 eV of the lowest in r²SCAN. HSE06's and rev-vdW-DF2's formation energies haven't been checked against measurements.", "r²SCAN": {"program": "VASP, shifted towards our DFT code", "charge": 0, "energy_eV": -0.13}, "HSE06": {"program": "our DFT code", "charge": 0, "energy_eV": -0.13, "by_charge_with_fermi_level_at_valence_band_top_eV": {"0": -0.13}}, "rev-vdW-DF2": {"program": "VASP, shifted towards our DFT code", "charge": 0, "energy_eV": -0.18}, "agreement": {"on_the_sign": "they agree", "spread_eV": 0.05, "spread_as_percent_of_the_mean_size": 34}}, "explaining_quantities": {"about": "These are for the first supercell, and the charges that came out stable, except those whose energy is only an estimate. Each functional relaxes from the last one's structure, and stops once it's predicted to gain under 8 meV more (16 in r²SCAN, after its first step), so distances may be a few hundredths of an Å off its own minimum, or still the last one's. One k-point can split bonds that should be equal, by as much as 6% for a soft centre in a narrow gap, and so a splitting of that size doesn't show a real distortion. A guest's move off its site may be false too. Orbitals are Kohn–Sham ones at the supercell's one k-point, which misses the band edges, and count from that functional's own valence-band top with no correction for the cell's charge, so they aren't transition levels. The nearest atoms needn't all be bonded.", "host_band_edges_on_r²SCAN's_structure_with_the_mean_potentials_aligned": {"r²SCAN": {"valence_band_top_eV": 0.0, "conduction_band_bottom_eV": 1.06}, "HSE06": {"valence_band_top_eV": -0.17, "conduction_band_bottom_eV": 1.31}}, "host_static_permittivity_in_r²SCAN_principal_values": [13.1, 13.1, 13.1], "r²SCAN": {"moments_and_shares": "within VASP's atomic spheres", "nearest_atoms_of_the_replaced_atom_Å": {"Al": [2.45], "Ga": [2.45, 2.45, 2.45]}, "by_charge": {"0": {"no_atom_moved_in_this_functional": true, "nearest_atoms_Å": {"Al": [2.38], "Ga": [2.39, 2.39, 2.39]}, "guest_off_its_site_Å": 0.0, "largest_move_of_a_host_atom_Å": 0.07, "the_cell's_moment_μB": 0, "highest_filled_orbital": {"eV": -0.2, "percent_on_the_guest": 1}, "lowest_empty_orbital": {"eV": 1.56, "percent_on_the_guest": 1}}}}, "HSE06": {"moments_and_shares": "Hirshfeld's and Voronoi's, in our DFT code", "nearest_atoms_of_the_replaced_atom_Å": {"Al": [2.45], "Ga": [2.45, 2.45, 2.45]}, "by_charge": {"0": {"no_atom_moved_in_this_functional": true, "nearest_atoms_Å": {"Al": [2.38], "Ga": [2.39, 2.39, 2.39]}, "guest_off_its_site_Å": 0.0, "largest_move_of_a_host_atom_Å": 0.07, "the_cell's_moment_μB": 0, "highest_filled_orbital": {"eV": -0.23, "percent_on_the_guest": 1}, "lowest_empty_orbital": {"eV": 1.98, "percent_on_the_guest": 2}}}}, "DD-RSH-CAM": {"moments_and_shares": "Hirshfeld's and Voronoi's, in our DFT code", "nearest_atoms_of_the_replaced_atom_Å": {"Al": [2.44], "Ga": [2.46, 2.46, 2.46]}, "by_charge": {"0": {"no_atom_moved_in_this_functional": true, "nearest_atoms_Å": {"Al": [2.38], "Ga": [2.4, 2.4, 2.4]}, "guest_off_its_site_Å": 0.0, "largest_move_of_a_host_atom_Å": 0.07, "the_cell's_moment_μB": 0, "highest_filled_orbital": {"eV": -0.22, "percent_on_the_guest": 1}, "lowest_empty_orbital": {"eV": 2.1, "percent_on_the_guest": 2}}}}}, "structure": {"host": {"relaxed_in": "r²SCAN", "relaxed_by": "our DFT code", "cell": {"a": 11.34}, "sites": [["Ga", "4a", 0, 0, 0], ["Ga", "24g", 0.0002, 0.25, 0.25], ["Al", "4b", 0.5, 0.5, 0.5], ["As", "16e", 0.3751, 0.3751, 0.3751], ["As", "16e", 0.875, 0.875, 0.875]], "starting_structure": "an ordered model of a disordered alloy, made by putting other elements into a structure from the Materials Project or the Crystallography Open Database and relaxing it with the learned potential PET-OMat"}, "defect_in_r²SCAN": {"supercell_vectors_Å": [[0.0, 11.34, 0.0], [-11.34, 0.0, 0.0], [0.0, 0.0, 11.34]], "the_16_nearest_atoms_from_the_guest_by_charge_Å": {"0": [["Al", 1.37, 1.37, 1.39], ["Ga", -1.38, 1.38, -1.38], ["Ga", -1.38, -1.38, 1.38], ["Ga", 1.38, -1.38, -1.38], ["As", 2.81, 2.81, 0.02], ["As", -2.82, 0.0, -2.82], ["As", 0.0, -2.82, -2.82], ["As", -2.83, 2.82, 0.01], ["As", 0.0, 2.82, 2.82], ["As", 0.0, 2.83, -2.82], ["As", 2.83, 0.0, -2.82], ["As", 2.82, -2.83, 0.01], ["As", 2.82, 0.0, 2.83], ["As", 0.0, -2.82, 2.83], ["As", -2.82, 0.0, 2.83], ["As", -2.83, -2.83, 0.01]]}}}, "notes": {"on all the methods": ["Charges from +2 to −2 were calculated, in a supercell of 64 atoms whose images lie 11.3 Å apart. There, at one mean-value k-point, away from Γ, VASP relaxed 42 defect structures with PBEsol, and then, with r²SCAN, the best at each charge that the defect held. A relaxation stops, often at its first step in the second functional, once it is predicted to gain under 4 meV more in the first or 8 meV in the second (16 after its first step), and that gain is counted. One that runs out of steps may have up to 50 meV left. The size correction (after Kumagai and Oba) uses a static permittivity of 13.1. Of the structures in PBEsol, 4 began from random distortions on the reported site, at a charge of 0. Where PBEsol left other forms near the best there, the lowest few were relaxed in r²SCAN too. That stage found no clearly lower state that is counted. Each of two sites of As had its own search through the charges. The numbers here are for the site As1, on which the defect costs least in r²SCAN, to within 0.1 eV, in mid-gap.", "The levels on the other site are only for information, and are from r²SCAN's energies in the first supercell, counted from HSE06's valence-band top. On As2 it costs 0.04 eV more in mid-gap, and has no level in the gap.", "An electron that might trap itself beside it wasn't sought.", "Only the nearest neighbours are listed, so longer bonds may be left out.", "An element's sites are numbered in the order in which the structure lists them.", "Every value leaves out spin–orbit coupling, which in r²SCAN narrows the host's gap by 0.10 eV (10%).", "The host was relaxed with its symmetry kept. On a coarser k-mesh that both codes took, VASP's gap with the supercell's PAW files differs from our DFT code's in HSE06 by −0.015 eV (−1.0%), and in DD-RSH-CAM by −0.066 eV (−3.8%). The conduction-band bottom is set by our DFT code's gap, so depths below it from VASP's cells would change by as much against VASP's own.", "DD-RSH-CAM's share of exact exchange comes from the electronic permittivity in r²SCAN, and wasn't made self-consistent. Fitted to the screening in the random-phase approximation on r²SCAN's bands, its inverse range is 1.20 Å⁻¹.", "The search can still miss a lower structure. In 91 settled defects of a random sample, twelve further random starting structures at each charge that they held lowered the least energy at some Fermi level by over 0.1 eV in 11, in r²SCAN's first supercell. The median of those falls was 0.4 eV (17% of the gap), and the largest 1.9 eV. Counting unstable charges too, 27 of 424 states fell by over 0.1 eV. This record's values include no such further random structures.", "To scale any error here, 0.1 eV is 6.7% of this crystal's gap in HSE06. The tests and other runs of ours that the methods' notes cite mostly used earlier builds of the programs."], "on r²SCAN": ["Aligned by the mean electrostatic potential, HSE06's valence-band top lies 0.17 eV below r²SCAN's, and its conduction-band bottom 0.25 eV above r²SCAN's, whose gap is 1.06 eV with the supercell's settings. Unless it is said below, a deep level stays put while those edges move, so its depth changes by that edge's shift.", "With r²SCAN, VASP also relaxed the states that are stable or nearly so in a larger supercell, of 128 atoms whose images lie 16.0 Å apart, and corrected them likewise. That changed their energies by 0.00 eV at 0. In that cell they and the perfect crystal were last relaxed with four k-points in place of one, which by itself changed their energies by up to 0.01 eV. The results include those changes, while the structures are the first cell's. Any other charge takes the change of the nearest one that was repeated. Counting from the valence-band top, the first cell alone gave no level in the gap.", "The defect is neutral at every Fermi level, with no level in the gap.", "At a charge of 0, it has 1 Al at 2.38 Å and 3 Ga at 2.39 Å, where As had 3 Ga at 2.45 Å and 1 Al at 2.45 Å.", "These energies put the crystal 2 meV per atom above its competing phases of other formulas, which is within the functional's error, so it is taken as level with them, which narrows the chemical potentials' range or fixes them.", "The chemical potentials rest on energies at 0 K in r²SCAN, by our DFT code, of the elements, the host and any competing phases, each relaxed within its symmetry and searched for lower magnetic states in small cells. Those phases were picked from lists of known and predicted crystals by earlier calculations and learned potentials' estimates, so one may have been missed. Unmeasured cells that seem to be only the host with a little of the guest weren't counted.", "The formation energy depends only on the difference between the two chemical potentials, and other pairs may give the same."], "on HSE06": ["Our DFT code then relaxed the perfect cell and one of the defect's structures in HSE06, on the same lattice. The perfect cell's atoms hardly moved. The valence-band top and the gap of 1.48 eV are HSE06's by our DFT code for the crystal's own cell, whose atoms were relaxed likewise, but on a k-mesh and with its symmetry kept. That hardly changed the gap.", "At each structure's end our DFT code searched for a lower electronic state, with the net spin free. The atoms were held in that search, so it can miss a state that is lower only once they have moved. For the states that count it found none more than 0.03 eV lower.", "With r²SCAN, VASP also relaxed the states that are stable or nearly so in a larger supercell, of 128 atoms whose images lie 16.0 Å apart, and corrected them likewise. That changed their energies by 0.00 eV at 0. In that cell they and the perfect crystal were last relaxed with four k-points in place of one, which by itself changed their energies by up to 0.01 eV. HSE06 wasn't run in that cell, and its energies at those charges are given the same changes. Any other charge takes the change of the nearest one that was repeated.", "The defect is neutral at every Fermi level, with no level found in the gap. No positive state was found to be stable in the gap. No negative state was found to be stable in the gap.", "Counting from the valence-band top, the study from r²SCAN's energies, in the same gap, has no level in the gap.", "At a charge of 0, it has 1 Al at 2.38 Å and 3 Ga at 2.39 Å, where As had 3 Ga at 2.45 Å and 1 Al at 2.45 Å.", "The defect's own relaxation in HSE06 gained 0.00 eV at 0."], "on DD-RSH-CAM": ["Our DFT code then relaxed the perfect cell and one of the defect's structures in DD-RSH-CAM, on the same lattice. The perfect cell's atoms moved by up to 0.01 Å, which gained 0.00 eV, and the defect's structures were given the same moves beforehand. The valence-band top and the gap of 1.71 eV are DD-RSH-CAM's by our DFT code for the crystal's own cell, whose atoms were relaxed likewise, but on a k-mesh and with its symmetry kept. That hardly changed the gap. DD-RSH-CAM's share of exact exchange falls from 100% at short range to 9% at long range, which is the inverse of the crystal's electronic permittivity, and is half way between at 0.4 Å.", "At each structure's end our DFT code searched for a lower electronic state, with the net spin free. The atoms were held in that search, so it can miss a state that is lower only once they have moved. For the states that count it found none more than 0.03 eV lower.", "With r²SCAN, VASP also relaxed the states that are stable or nearly so in a larger supercell, of 128 atoms whose images lie 16.0 Å apart, and corrected them likewise. That changed their energies by 0.00 eV at 0. In that cell they and the perfect crystal were last relaxed with four k-points in place of one, which by itself changed their energies by up to 0.01 eV. DD-RSH-CAM wasn't run in that cell, and its energies at those charges are given the same changes. Any other charge takes the change of the nearest one that was repeated.", "The defect is neutral at every Fermi level, with no level found in the gap. No positive state was found to be stable in the gap. No negative state was found to be stable in the gap.", "Counting from the valence-band top, the study from r²SCAN's energies, in HSE06's gap of 1.5 eV, has no level in the gap.", "At a charge of 0, it has 1 Al at 2.38 Å and 3 Ga at 2.40 Å, where As had 1 Al at 2.44 Å and 3 Ga at 2.46 Å.", "The defect's own relaxation in DD-RSH-CAM gained 0.00 eV at 0."]}, "run_times": ["HSE06 single point, with a search for lower states, in our DFT code (64 atoms): 180 s on 8 vCPUs (AMD EPYC).", "HSE06 relaxation, with a search for lower states, in our DFT code, 2 runs (64 atoms): 117 to 313 s each on 8 vCPUs (AMD EPYC, Intel Xeon).", "HSE06 band edges of the host in our DFT code, 2 runs (16 atoms): 17 to 40 s each on 16 vCPUs (AMD EPYC, Intel Xeon).", "HSE06 relaxation of the host's own cell in our DFT code (16 atoms): 37 s on 16 vCPUs (Intel Xeon).", "DD-RSH-CAM single point, with a search for lower states, in our DFT code (64 atoms): 259 s on 8 vCPUs (AMD EPYC).", "DD-RSH-CAM relaxation, with a search for lower states, in our DFT code, 2 runs (64 atoms): 169 to 414 s each on 8 vCPUs (AMD EPYC, Intel Xeon).", "DD-RSH-CAM band edges of the host in our DFT code (16 atoms): 20 s on 16 vCPUs (AMD EPYC).", "DD-RSH-CAM relaxation of the host's own cell in our DFT code (16 atoms): 61 s on 8 vCPUs (AMD EPYC).", "DD-RSH-CAM band edges of the host in our DFT code (16 atoms): 48 s on 8 vCPUs (AMD EPYC).", "HSE06 single point of a reference in our DFT code, 2 runs (2 to 4 atoms): 9 to 28 s each on 8 vCPUs (AMD EPYC).", "r²SCAN single point, with a search for lower states, in our DFT code, 2 runs (64 atoms): 52 to 74 s each on 8 vCPUs (AMD EPYC, Intel Xeon).", "r²SCAN single point of a reference in our DFT code, 2 runs (2 to 4 atoms): 3 to 5 s each on 8 vCPUs (AMD EPYC)."]}